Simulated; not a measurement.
{"formula": "Sc5IrPt2In2", "space_group": "P4/mbm", "property": "orbital make-up of the electronic states", "method": {"name": "r²SCAN, with Löwdin's projections of the states", "program": "our DFT code", "known_error": "In our tests on 61 crystals, our DFT code and VASP agreed within 0.05 eV on a centre and 1 point on a share nine times in ten, but another choice of orbitals often changes a share by 10 to 60% of itself, and typically moves a centre by 0.1 eV, or by 0.3 for an early metal's d and 0.7 for a metal's p."}, "notes": ["Our DFT code projects the states on free atoms' orbitals, made orthogonal by Löwdin's method, and our own script averages over energy, so counts and shares are approximate.", "A shell's centre is the mean energy of the middle 80% of its filled states, over all its element's atoms, and its marks are the means around their 10% and 90% points. Its count includes its share of the bonds, so a formally empty shell has one too.", "Energies are from the Fermi level, and states are counted down to −12 eV, or −17 for Sc 3d, In 5s and In 5p. A shell may have gaps between its marks, so its centre is a mean and needn't be a level. Weight in a distant band can pull a mark far out, and the centre too.", "Densities of states are of both spins, and are converged to about 5%, except beside narrow peaks and in dips. Those at the Fermi level are averaged over about 0.1 eV, so beside a steep edge they take in its tail.", "The rest of the states lies in shells that aren't named, such as most elements' outer s, or in no orbital, as between the atoms. Most metals' empty p shells aren't projected on, so their neighbours' counts and shares take in part of that weight.", "The d shell of Sc is wide enough to take in part of the neighbours' states, so its weight in the filled states and at the Fermi level can be too high.", "These states are calculated without spin–orbit coupling, which would split In 5p, Ir 5d and Pt 5d."], "values": {"filled_shells": {"Sc 3d": {"electrons_per_atom": 1.8, "centre_eV": -2.41, "lower_mark_eV": -4.9, "upper_mark_eV": -0.3}, "Ir 5d": {"electrons_per_atom": 8.1, "centre_eV": -2.99, "lower_mark_eV": -4.0, "upper_mark_eV": -2.0}, "Pt 5d": {"electrons_per_atom": 9.0, "centre_eV": -4.01, "lower_mark_eV": -4.9, "upper_mark_eV": -2.8}, "In 5s": {"electrons_per_atom": 1.3, "centre_eV": -5.65, "lower_mark_eV": -7.6, "upper_mark_eV": -2.1}, "In 5p": {"electrons_per_atom": 2.5, "centre_eV": -2.55, "lower_mark_eV": -5.8, "upper_mark_eV": -0.6}}, "states_at_the_fermi_level_per_eV_per_atom": 0.63, "mean_states_per_eV_per_atom_in_ranges_from_the_fermi_level": {"−1.5 to 0 eV": 0.52, "−0.3 to 0 eV": 0.5, "0 to 0.3 eV": 0.59, "0 to 1.5 eV": 0.71}, "shares_at_the_fermi_level_percent": {"Sc 3d": 59, "In 5p": 10, "Ir 5d": 8, "Pt 5d": 3, "In 5s": 2, "the rest": 18}, "states_at_the_fermi_level_per_eV_per_atom_of_its_element": {"Sc 3d": 0.75, "Ir 5d": 0.5, "Pt 5d": 0.098, "In 5s": 0.062, "In 5p": 0.31}}, "structure": {"cell": {"a": 11.231, "c": 3.25}, "sites": [["Sc", "2c", 0, 0.5, 0.5], ["Sc", "8j", 0.0661, 0.1894, 0.5], ["Ir", "2a", 0, 0, 0], ["Pt", "4g", 0.366, 0.866, 0], ["In", "4g", 0.1734, 0.6734, 0]], "relaxed_in": "r²SCAN", "starting_structure": "a calculated one from the Alexandria database"}, "ground_state": {"method": "r²SCAN", "program": "our DFT code", "energy_above_hull_meV_per_atom": 87, "magnetic_order": "none"}, "notes_on_the_results": {"notes": ["Within 1.5 eV of the Fermi level the density of states, per eV and atom and averaged over about 0.1 eV, is highest (1.02) at the upper end of that range. Within 1.5 eV of the Fermi level it is lowest (0.39) at −0.75 eV."]}, "run_times": {"this_property": ["Our DFT code, r²SCAN single point with density of states (20 atoms, 176 k-points, 720-point k-mesh for the density of states): 2.3 min on 16 vCPUs (Intel Xeon)."]}}